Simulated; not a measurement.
{"formula": "LaCo2BP", "space_group": "I4mm", "property": "relaxed structure and formation energy", "method": {"name": "r²SCAN", "program": "dft", "known_error": "On compounds other than oxides and halides in our tests, it missed measured formation enthalpies by 0.06 eV per atom and volumes by 1.6% on average. Its competing phases and elements may have used any of our builds. Put on one zero, their energies agreed within 0.13 meV per atom in nine of ten, but about one magnetic run in fifty ended in another state."}, "notes": ["A learned potential took the relaxation's first steps, and DFT finished it. No distortion of lower symmetry was looked for, except any that an order of spins or orbitals brings, so the crystal may be unstable against one.", "The hull is built from a list of measured and predicted phases of these elements, in the same method. Most of those were relaxed by a learned potential and then loosely by DFT, which in a few left the potential's cell as it was.", "In our tests the cohesive energies of 22 transition metals missed by 0.4 eV per atom on average, and a compound carries its elements' errors in proportion.", "The states at the Fermi level are averaged over about 0.1 eV.", "Our list of phases has no other structure of this formula, so none was compared.", "r²SCAN puts the magnetic metals Cr, Fe and Co too low in energy beside many of their compounds, so one that has been made can seem unstable, most of all where that element is among its competing phases. In our tests, the formation energies of CoSb, Co₂P, Zr₂Co, HfCo₂, FeGe, FeSi and Cr₃Si lay about 0.1 to 0.2 eV per atom above measured ones, but those of Pt's alloys with Cr or Fe (CrPt₃, FePt, FePt₃ and Fe₃Pt) lay about as far below."], "structure": {"cell": {"a": 3.646, "c": 10.89}, "sites": [["La", "2a", 0, 0, 0], ["Co", "4b", 0, 0.5, 0.2396], ["B", "2a", 0, 0, 0.6673], ["P", "2a", 0, 0, 0.3506]], "relaxed_in": "r²SCAN", "before_relaxation": {"source": "a calculated one from the Open Quantum Materials Database", "space_group": "I4mm", "cell": {"a": 3.682, "c": 10.774}, "sites": [["La", "2a", 0, 0, 0], ["Co", "4b", 0, 0.5, 0.239], ["B", "2a", 0, 0, 0.6652], ["P", "2a", 0, 0, 0.3531]]}}, "values": {"formation_energy_eV_per_atom": -0.712, "energy_above_hull_meV_per_atom": 131, "cohesive_energy_eV_per_atom": 5.3, "band_gap_eV": 0.0, "states_at_fermi_level_per_eV_per_atom": 0.7, "unenhanced_sommerfeld_coefficient_mJ_per_K2_per_mol_of_atoms": 1.65, "density_g_per_cm3": 6.85, "volume_Å3_per_atom": 14.48, "magnetic_order": "none", "dimensions_of_bonding": 3, "is_polar": true, "nearest_neighbours_Å": {"Co–B": 1.99, "Co–P": 2.19, "La–P": 3.05}, "neighbours": {"La": "4 P at 3.05 Å, 4 B at 3.16 Å, 8 Co (4 at 3.18 and 4 at 3.37 Å) and 4 La at 3.65 Å [LaP₄B₄ cube; 1 more B at 3.62 Å]", "Co": "2 B at 1.99 Å (133° apart), 2 P at 2.19 Å, 4 Co at 2.58 Å and 4 La (2 at 3.18 and 2 at 3.37 Å) [CoB₂P₂ tetrahedron, angles 103 to 133°]", "B": "4 Co at 1.99 Å and 4 La at 3.16 Å", "P": "4 Co at 2.19 Å and 4 La at 3.05 Å"}, "lowest_mixture_of_other_formulas": [{"formula": "CoB", "space_group": "Pnma", "share_of_atoms": 0.4, "formation_energy_eV_per_atom": -0.287, "structure_is_from": "the Materials Project"}, {"formula": "LaP", "space_group": "Fm-3m", "share_of_atoms": 0.4, "formation_energy_eV_per_atom": -1.823, "structure_is_from": "the Materials Project"}, {"formula": "Co", "share_of_atoms": 0.2}], "energy_above_that_mixture_meV_per_atom": 131}, "notes_on_the_results": {"notes": ["Through its 4 P, La shares edges with 4 La, and corners with 4 La (La–P–La 115°). That count leaves out Co and B.", "The formation energy is relative to double hcp La, ferromagnetic fcc Co (lower in r²SCAN than its usual form), α-rhombohedral B and black P (measured enthalpies usually start from red P or else from white P, which lies higher).", "No lower state came from starting with parallel or opposed spins."]}, "run_times": {"relaxation_and_ground_state": ["The learned potential PET-OMat, first guess at the structure, which DFT may not use (5 atoms): 10 s on 4 vCPUs (AMD EPYC).", "r²SCAN single point, 10 runs: from 7 s (5 atoms, 800 k-points, light settings) to 21 s (10 atoms, 392 k-points, spin-polarised, light settings) on 4 vCPUs (AMD EPYC), summing to 2.4 min.", "r²SCAN single point, 2 runs (10 atoms, 400 k-points, spin-polarised, light settings): 11 to 12 s each on 16 vCPUs (AMD EPYC).", "r²SCAN relaxation (5 atoms, 512 k-points, 6 steps): 16 s on 4 vCPUs (AMD EPYC).", "r²SCAN single point with band energies (5 atoms, 800 k-points, bands at 284 k-points): 21 s on 4 vCPUs (AMD EPYC).", "Together these used 19 vCPU-minutes."]}}